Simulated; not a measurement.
{"formula": "Mn2Pt3Zn", "space_group": "P4/mmm", "property": "magnetic ground state among collinear orders", "method": {"name": "r²SCAN", "program": "dft", "known_error": "On metals of V to Ni other than oxides and halides in our tests, it told rightly whether a magnet has a net moment or is an antiferromagnet in 82 of 96, made strong magnets' net moments 14% too large on average, and gave moments to 13 of 22 that have no magnetic order. Its competing phases and elements may have used any of our builds. Put on one zero, their energies agreed within 0.13 meV per atom in nine of ten, but about one magnetic run in fifty ended in another state."}, "notes": ["The moments are spins alone, and a site's is that within a sphere whose radius is about 0.4 of its atom's shortest bond.", "The values with spin–orbit coupling rest on a further run, with no atom moved and the spins started along c. All the others leave it out.", "Plain r²SCAN's moments in the antiferromagnetic metals that we tested were about right where the measured ones are large, but 1 to 2 μB too high where those are about 2 μB or less. Plain r²SCAN also gives moments, small or large, to many metals that have no magnetic order.", "r²SCAN's large moments on Mn made several metals' volumes over 5% too large in our tests."], "caution": "Some of these results are doubtful; see the notes after them.", "values": {"magnetic_order": "antiferromagnetic", "kind_of_order_is_decided_in_this_method": true, "net_moment_μB_per_formula_unit": 0.0, "site_moments_μB": {"Mn": [4.02, -4.02]}, "with_spin_orbit": {"sizes_of_spin_moments_μB": {"Mn": 4.01}}, "without_it_on_the_same_k_points": {"sizes_of_spin_moments_μB": {"Mn": 4.02}}, "list_of_orders": [{"order": "the ground state's order (spins opposed in all of the Mn–Mn pairs at 2.91 Å, none at 3.53 Å and none at 6.87 Å)", "energy_meV_per_magnetic_atom": -158}, {"order": "spins opposed in all of the Mn–Mn pairs at 2.91 Å, none at 3.53 Å and all at 6.87 Å", "energy_meV_per_magnetic_atom": -108}, {"order": "spins opposed in all of the Mn–Mn pairs at 2.91 Å, all at 3.53 Å and none at 6.87 Å", "energy_meV_per_magnetic_atom": -106}, {"order": "spins opposed in all of the Mn–Mn pairs at 2.91 Å, all at 3.53 Å and all at 6.87 Å", "energy_meV_per_magnetic_atom": -84}, {"order": "parallel spins", "energy_meV_per_magnetic_atom": 0}]}, "structure": {"cell": {"a": 2.846, "c": 10.749}, "sites": [["Mn", "2g", 0, 0, 0.1702], ["Pt", "1c", 0.5, 0.5, 0], ["Pt", "2h", 0.5, 0.5, 0.3379], ["Zn", "1b", 0, 0, 0.5]], "relaxed_in": "r²SCAN", "starting_structure": "a calculated one from the Alexandria database"}, "ground_state": {"method": "r²SCAN", "program": "dft", "energy_above_hull_meV_per_atom": 0}, "notes_on_the_results": {"notes": ["By their coarse meshes of k-points, the list's energies can be several meV off.", "Spins are opposed in all of the Mn–Mn pairs at 2.85 Å and in none at 3.66 Å. The spins form alternating (110) layers, 2.0 Å apart.", "This is the lowest state found from 13 collinear starts. The list's distances and energies, per Mn, are from rougher runs with fewer k-points, on the structure relaxed from parallel spins. With the two compared states relaxed and with the full k-points, this state lies 177 meV per Mn below parallel spins. The list leaves out further states, from −83 up."]}}